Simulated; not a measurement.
{"formula": "Ba4As2O", "space_group": "I4mm", "property": "relaxed structure and formation energy", "method": {"name": "r²SCAN+rVV10", "program": "dft", "known_error": "On compounds with a large volume per atom in our tests, it missed measured formation enthalpies by 0.06 eV per atom and volumes by 1.7% on average. Its competing phases and elements may have used one too. Put on one zero, their energies agreed within 0.13 meV per atom in nine of ten, but about one magnetic run in fifty ended in another state."}, "notes": ["A learned potential took the relaxation's first steps, and DFT finished it. No distortion of lower symmetry was looked for, except any that an order of spins or orbitals brings, so the crystal may be unstable against one.", "The hull is built from a list of measured and predicted phases of these elements, in the same method. Most of those were relaxed by a learned potential and then loosely by DFT, which in a few left the potential's cell as it was.", "A label such as Ba1 counts that element's sites, in the structure's order.", "The formation energy is relative to bcc Ba, grey As and O₂ molecules."], "caution": "Some of these results are doubtful; see the notes after them.", "structure": {"cell": {"a": 5.103, "c": 17.462}, "sites": [["Ba", "2a", 0, 0, 0], ["Ba", "2a", 0, 0, 0.354], ["Ba", "4b", 0, 0.5, 0.1724], ["As", "2a", 0, 0, 0.5366], ["As", "2a", 0, 0, 0.8075], ["O", "2a", 0, 0, 0.1531]], "relaxed_in": "r²SCAN+rVV10", "before_relaxation": {"source": "a guess, made by putting other elements into another crystal's structure, and relaxing or resizing it with learned potentials", "space_group": "I4mm", "cell": {"a": 5.122, "c": 17.606}, "sites": [["Ba", "2a", 0, 0, 0], ["Ba", "2a", 0, 0, 0.3572], ["Ba", "4b", 0, 0.5, 0.1727], ["As", "2a", 0, 0, 0.5375], ["As", "2a", 0, 0, 0.8075], ["O", "2a", 0, 0, 0.1508]]}}, "values": {"formation_energy_eV_per_atom": -1.807, "energy_above_hull_meV_per_atom": 0, "cohesive_energy_eV_per_atom": 4.36, "band_gap_eV": 0.93, "gap_is_direct": true, "least_direct_gap_eV": 0.93, "density_g_per_cm3": 5.22, "volume_Å3_per_atom": 32.49, "magnetic_order": "none", "dimensions_of_bonding": 3, "is_polar": true, "nearest_neighbours_Å": {"Ba–O": 2.57, "Ba–As": 3.19}, "neighbours": {"Ba1": "1 O at 2.67 Å and 5 As (1 at 3.36 and 4 at 3.66 Å) [BaOAs₅ octahedron, angles 80 to 100°]", "Ba2": "5 As (1 at 3.19 and 4 at 3.70 Å) and 1 O at 3.51 Å [BaAs₅O octahedron, uneven bonds, angles 77 to 103°]", "Ba3": "2 O at 2.57 Å (165° apart) and 4 As at 3.48 Å [BaO₂As₄ octahedron, angles 85 to 95°]", "As1": "9 Ba (1 at 3.19, 4 at 3.48 and 4 at 3.66 Å)", "As2": "9 Ba (1 at 3.36, 4 at 3.48 and 4 at 3.70 Å)", "O": "6 Ba (4 at 2.57, 1 at 2.67 and 1 at 3.51 Å)"}, "shortest_distances_of_other_pairs_Å": {"Ba–Ba": 3.61}, "lowest_mixture_of_other_formulas": [{"formula": "Ba5As2O2", "space_group": "Ima2", "share_of_atoms": 0.643, "formation_energy_eV_per_atom": -2.013, "structure_is_from": "OQMD"}, {"formula": "Ba3As2", "space_group": "I-42d", "share_of_atoms": 0.357, "formation_energy_eV_per_atom": -1.353, "structure_is_by_analogy": true}], "energy_above_that_mixture_meV_per_atom": -30}, "notes_on_the_results": {"notes": ["Through their 5 As and 1 O, Ba1 and Ba2 each share faces with 4 Ba, edges with 8 Ba, and corners with 17 Ba (Ba–O/As–Ba 129 to 180°). Through its 4 As and 2 O, Ba3 shares faces with 8 Ba, edges with 2 Ba, and corners with 14 Ba (Ba–O/As–Ba 129 to 165°).", "Another structure of this formula, one built by analogy with a form of Ba₄P₂O, in space group Cmce, lies 1 meV per atom above the crystal, which counts as a tie, and has nearly the same volume.", "Another structure of this formula, one from the Materials Project in space group I4/mmm, lies 3 meV per atom above the crystal, which counts as a tie, and has nearly the same volume.", "The relaxed crystal is itself among the listed phases, one built by analogy with a form of Ba₄Bi₂O.", "No moments survive from a start with parallel spins.", "The band gap is direct, at the zone-boundary point k = (0, 0, 1). Here k is in the reciprocal axes of the conventional cell.", "At its size, the gap in r²SCAN+rVV10 is typically 20 to 40% too narrow, by our tests, and can be under half the real one."]}, "run_times": {"relaxation_and_ground_state": ["The learned potential PET-MAD, first guess at the structure, which DFT may not use (7 atoms): 12 s on 4 vCPUs (Intel Xeon).", "r²SCAN+rVV10 single point, 2 runs (7 atoms): 12 s (200 k-points) and 14 s (75 k-points, spin-polarised) on 4 vCPUs (AMD EPYC).", "r²SCAN+rVV10 relaxation (7 atoms, 75 k-points, 5 steps): 17 s on 4 vCPUs (AMD EPYC).", "r²SCAN+rVV10 single point with band energies, 2 runs (7 atoms, 100 k-points): 12 s (bands at 3 k-points) and 27 s (bands at 60 k-points) on 4 vCPUs (AMD EPYC).", "Together these used 6.3 vCPU-minutes."]}}